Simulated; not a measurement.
{"formula": "NaAuI6", "space_group": "P-1", "property": "electric field gradients and quadrupole couplings", "method": {"name": "r²SCAN+rVV10", "program": "dft", "known_error": "These runs use's own PAW data, which differ from the ground state's."}, "notes": ["The gradients are for atoms at rest. Vzz is the tensor's principal value of largest size. A coupling is the size of eQVzz/h, for the isotope's tabulated quadrupole moment Q (Stone, IAEA, INDC(NDS)-0833, 2021). A site's number counts its element's sites in the structure's order.", "Spin–orbit coupling is left out, which can move the gradients at and beside Au and I. In our tests it moved some heavy elements' by next to nothing, and Bi's in Bi₂Se₃ by over half.", "The remaining notes are on the crystal's structure and ground state.", "With spin–orbit coupling a gap in r²SCAN+rVV10 is usually too narrow, so it needn't be nearer the real one than the gap without."], "caution": "The crystal's structure or ground state is in some doubt; see the notes after the results.", "structure": {"cell": {"a": 4.526, "b": 7.681, "c": 9.675, "alpha": 91.17, "beta": 105.34, "gamma": 86.86}, "sites": [["Na", "1a", 0, 0, 0], ["Au", "1e", 0.5, 0.5, 0], ["I", "2i", 0.0521, 0.3474, 0.8074], ["I", "2i", 0.3856, 0.1237, 0.5815], ["I", "2i", 0.4123, 0.7798, 0.8321]], "relaxed_in": "r²SCAN+rVV10", "starting_structure": "a guess, made by putting other elements into another crystal's structure, and relaxing or resizing it with learned potentials"}, "values": {"sites": {"Na": {"Vzz_1e21_V_per_m2": 0.61, "asymmetry": 0.17, "isotope": "23Na", "quadrupole_coupling_size_MHz": 1.54, "highest_NQR_line_MHz": 0.773}, "Au": {"Vzz_1e21_V_per_m2": 10.1, "asymmetry": 0.36, "Vzz_axis": "at 89° to its shortest bond (to I)", "isotope": "197Au", "quadrupole_coupling_size_MHz": 133, "highest_NQR_line_MHz": 68.1}, "I1": {"Vzz_1e21_V_per_m2": 72.5, "asymmetry": 0.5, "isotope": "127I", "quadrupole_coupling_size_MHz": 1206, "highest_NQR_line_MHz": 347}, "I2": {"Vzz_1e21_V_per_m2": 119, "asymmetry": 0.02, "isotope": "127I", "quadrupole_coupling_size_MHz": 1983, "highest_NQR_line_MHz": 595}, "I3": {"Vzz_1e21_V_per_m2": 80.7, "asymmetry": 0.12, "isotope": "127I", "quadrupole_coupling_size_MHz": 1342, "highest_NQR_line_MHz": 402}}}, "ground_state": {"method": "r²SCAN+rVV10", "program": "dft", "energy_above_hull_meV_per_atom": 22, "magnetic_order": "none"}, "notes_on_the_results": {"notes": ["By Löwdin's projections in the DFT code, Au's d orbitals hold 9.54 electrons, and dxy + dx²−y² − (dxz + dyz)/2 − dz² is −0.36, with z along the axis of Vzz. These counts move charge from anions to cations, so they compare only between sites with like neighbours, and to about 0.03 electron. A positive imbalance makes Vzz more positive, but uneven p orbitals, which aren't counted, often outweigh it.", "The gradient at Au is less sure than the known error says. Those of linear gold(I) were 11 to 38% too small, and those of square-planar gold(III) up to 1.9 mm/s off, most of all where the measured one is near zero.", "The remaining notes are on the crystal's structure and ground state.", "In our tests on compounds of Rh, Ir, Pd, Pt or Au with oxygen or a halogen, so narrow a gap in r²SCAN+rVV10 was typically 45 to 65% narrower than HSE06's, which may itself be too wide."]}, "run_times": {"this_property": ["r²SCAN+rVV10 single point with electric field gradients (8 atoms, 126 k-points): 17 s on 4 vCPUs (AMD EPYC).", "r²SCAN+rVV10 single point (8 atoms, 126 k-points): 26 s on 16 vCPUs (Intel Xeon).", "Together these used 8.1 vCPU-minutes."]}}